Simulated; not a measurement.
{"formula": "Sr2NdCu2NbO8", "space_group": "I4/mcm", "property": "band gap", "method": {"name": "HSE06, without phonons or spin–orbit coupling", "program": "our DFT code", "known_error": "In our tests on nine magnetic oxides of copper, HSE06's gap was always wider than the measured one, by 1.4 eV on average."}, "notes": ["Real 4f levels can lie within the gap, and absorb light below it.", "Excitations within a partly filled d shell can absorb light far below this gap.", "Coordinates of k are in the reciprocal axes of the conventional cell.", "The remaining notes are on the crystal's structure and ground state.", "Nd is calculated as trivalent, with its 4f electrons held in the core, so their moment and levels are left out. Its PAW file is pslibrary's, regenerated with an added f projector that was set by agreement with VASP.", "r²SCAN can choose the wrong magnetic order, or give one to a crystal that really has none."], "structure": {"cell": {"a": 5.487, "c": 23.42}, "sites": [["Sr", "8g", 0, 0.5, 0.099], ["Nd", "4b", 0, 0.5, 0.25], ["Cu", "8f", 0, 0, 0.1779], ["Nb", "4c", 0, 0, 0], ["O", "8f", 0, 0, 0.0832], ["O", "8h", 0.1852, 0.6852, 0], ["O", "16l", 0.2484, 0.7484, 0.3162]], "relaxed_in": "r²SCAN", "starting_structure": "a calculated one from the Open Quantum Materials Database"}, "values": {"band_gap_eV": 2.6, "gap_type": "indirect", "valence_top_at": "zone-boundary point k = (0.5, 0, 0.5)", "conduction_bottom_at": "zone-boundary point k = (0, 0, 1)", "least_direct_gap_eV": 3.17, "least_direct_gap_at": "zone-boundary point k = (0.5, 0.5, 0)", "sizes_of_the_largest_moments_within_atomic_spheres_μB": {"Cu": 0.68}}, "ground_state": {"method": "r²SCAN", "program": "our DFT code", "energy_above_hull_meV_per_atom": 0, "band_gap_eV": 0.54, "magnetic_order_without_4f_moments": "antiferromagnetic"}, "run_times": {"this_property": ["Our DFT code, HSE06 single point with band energies (28 atoms, 25 k-points, bands at 5 k-points, spin-polarised): 13 min on 16 vCPUs (AMD EPYC)."]}}